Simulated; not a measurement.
{"formula": "KCu3S2", "space_group": "C2/m", "property": "orbital make-up of the electronic states", "method": {"name": "r²SCAN, with Löwdin's projections of the states", "program": "our DFT code", "known_error": "In our tests on 61 crystals, our DFT code and VASP agreed within 0.05 eV on a centre and 1 point on a share nine times in ten, but another choice of orbitals often changes a share by 10 to 60% of itself, and typically moves a centre by 0.1 eV, or by 0.3 for an early metal's d and 0.7 for a metal's p."}, "notes": ["Our DFT code projects the states on free atoms' orbitals, made orthogonal by Löwdin's method, and our own script averages over energy, so counts and shares are approximate.", "A shell's centre is the mean energy of the middle 80% of its filled states, over all its element's atoms, and its marks are the means around their 10% and 90% points. Its count includes its share of the bonds, so a formally empty shell has one too.", "Energies are from the valence-band top, and states are counted down to −12 eV, or −17 for K 3p and S 3p. A shell may have gaps between its marks, so its centre is a mean and needn't be a level. Weight in a distant band can pull a mark far out, and the centre too.", "The shares of the highest filled and the lowest empty state are means over any states that are degenerate with them. Those within 0.3 eV can differ, since a flatter band nearby can outweigh that state.", "The remaining notes are on the crystal's structure and ground state.", "A real form can lie above another if it is made at high pressure or temperature. DFT can also misrank two forms, as r²SCAN puts rutile above anatase, and hcp Co above bcc.", "r²SCAN puts Cu's and Ag's filled d levels too high, so such a compound's gap is typically 0.6 to 1.1 eV too narrow, and can close."], "caution": "Some of these results are doubtful; see the notes after them.", "structure": {"cell": {"a": 14.52, "b": 3.869, "c": 8.246, "beta": 113.04}, "sites": [["K", "4i", 0.1338, 0, 0.0434], ["Cu", "4i", 0.0649, 0, 0.4115], ["Cu", "4i", 0.31, 0, 0.5799], ["Cu", "4i", 0.4061, 0, 0.3614], ["S", "4i", 0.1935, 0, 0.691], ["S", "4i", 0.4774, 0, 0.7589]], "relaxed_in": "r²SCAN", "starting_structure": "a measured one from the Crystallography Open Database"}, "values": {"filled_shells": {"K 3p": {"electrons_per_atom": 6.0, "centre_eV": -14.81, "lower_mark_eV": -15.1, "upper_mark_eV": -14.3}, "Cu 3d": {"electrons_per_atom": 9.8, "centre_eV": -2.64, "lower_mark_eV": -4.4, "upper_mark_eV": -1.4}, "S 3p": {"electrons_per_atom": 5.1, "centre_eV": -4.23, "lower_mark_eV": -6.3, "upper_mark_eV": -1.0}}, "shares_within_0.3_eV_of_the_valence_band_top_percent": {"Cu 3d": 49, "S 3p": 48, "the rest": 3}, "shares_within_0.3_eV_of_the_conduction_band_bottom_percent": {"S 3p": 18, "Cu 3d": 13, "the rest": 69}, "shares_of_the_highest_filled_state_percent": {"S 3p": 55, "Cu 3d": 44, "the rest": 1}, "shares_of_the_lowest_empty_state_percent": {"Cu 3d": 14, "S 3p": 12, "the rest": 75}}, "ground_state": {"method": "r²SCAN", "program": "our DFT code", "energy_above_hull_meV_per_atom": 23, "magnetic_order": "none"}, "notes_on_the_results": {"notes": ["The highest energy at which K 3p holds most of the states is −14.54 eV, with no empty range between that and the next filled states.", "The rest of the states lies in shells that aren't named, such as most elements' outer s, or in no orbital, as between the atoms. At the conduction-band bottom it is so large that the named shells are a poor description. Most metals' empty p shells aren't projected on, so their neighbours' counts and shares take in part of that weight.", "The remaining notes are on the crystal's structure and ground state.", "The crystal lies 23 meV per atom above another structure of this formula, one built by analogy with a form of CsCu₃S₂, in space group P-3m1."]}, "run_times": {"this_property": ["Our DFT code, r²SCAN single point with density of states (12 atoms, 256 k-points, 1,800-point k-mesh for the density of states): 61 s on 16 vCPUs (AMD EPYC)."]}}